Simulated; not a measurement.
{"series": "Responses to fields and strains: ZrO2 with n Mg on cation sites and n anion vacancies, in a cell of 32 formula units, stress-free", "what_changes": "the number n", "about": "These values are gathered from the members' own records, and the series may have further members that aren't given here. A pair of members is compared in the methods that have both. The methods disagree on it if two put it in opposite orders, each by more than any stated margin, and it's otherwise too close to tell if one is within that margin. Signs are counted likewise. A percentage is null where the mean size is within the margin. Agreement between methods doesn't show that they're right.", "quantities": [{"quantity": "the polar phase's mean static permittivity", "methods_and_checks": ["DFT, for one domain at 0 K, from structures that the learned potential PET-MAD proposed. Each functional has its own relaxations. Against measurements, the static permittivity of stress-free cells in r²SCAN+rVV10 had errors of −31 to +145% (8 values) in HfO2 and its alloys and −11 to +27% (6 values) in ZrO2 and its alloys."], "members": [{"member": "n = 0 (Zr32O64)", "r²SCAN+rVV10": 25.0, "r²SCAN": 25.8, "PBEsol": 26.4, "LDA": 24.5, "HSE06": 24.8}, {"member": "n = 1 (Zr31MgO63)", "r²SCAN+rVV10": 24.9, "r²SCAN": 25.7, "PBEsol": 26.2, "LDA": 24.6, "HSE06": 24.7}, {"member": "n = 2 (Zr30Mg2O62)", "note": "Its own record lists a doubt. The polar phase's ions don't respond linearly to fields of ±1 MV/cm in r²SCAN+rVV10, so its linear values may hold only for much smaller ones.", "r²SCAN+rVV10": 28.6, "r²SCAN": 27.9, "PBEsol": 28.2, "HSE06": 26.3}, {"member": "n = 3 (Zr29Mg3O61)", "note": "Its own record lists a doubt. Of two searches for the stress-free polar phase, before any neutral vacancy was added, the less distorted cell was kept, which lay 22% of the way to another phase or variant. The other, at 36%, was 7 meV per formula unit lower in r²SCAN+rVV10.", "r²SCAN+rVV10": 28.1, "r²SCAN": 27.8, "PBEsol": 28.5, "LDA": 32.4, "HSE06": 26.5}], "agreement": {"margin": 0.3, "all methods": {"on_each_member's_sign": {"agree": 4, "disagree": 0}, "on_each_pair's_order": {"agree": 4, "disagree": 0, "too_close_to_tell": 2}}, "r²SCAN against r²SCAN+rVV10": {"on_each_member's_sign": {"agree": 4, "disagree": 0}, "on_each_pair's_order": {"agree": 4, "disagree": 0, "too_close_to_tell": 2}, "mean_difference": 0.15, "mean_absolute_difference_as_percent_of_the_mean_size": 2.4, "mean_absolute_difference_in_changes_between_members_as_percent_of_their_mean_size": 39.4}, "PBEsol against r²SCAN+rVV10": {"on_each_member's_sign": {"agree": 4, "disagree": 0}, "on_each_pair's_order": {"agree": 4, "disagree": 0, "too_close_to_tell": 2}, "mean_difference": 0.675, "mean_absolute_difference_as_percent_of_the_mean_size": 3.3, "mean_absolute_difference_in_changes_between_members_as_percent_of_their_mean_size": 44.4}, "HSE06 against r²SCAN+rVV10": {"on_each_member's_sign": {"agree": 4, "disagree": 0}, "on_each_pair's_order": {"agree": 4, "disagree": 0, "too_close_to_tell": 2}, "mean_difference": -1.08, "mean_absolute_difference_as_percent_of_the_mean_size": 4.0, "mean_absolute_difference_in_changes_between_members_as_percent_of_their_mean_size": 54.2}, "LDA against r²SCAN+rVV10": {"on_each_member's_sign": {"agree": 3, "disagree": 0}, "on_each_pair's_order": {"agree": 2, "disagree": 0, "too_close_to_tell": 1}, "mean_difference": 1.17, "mean_absolute_difference_as_percent_of_the_mean_size": 6.5, "mean_absolute_difference_in_changes_between_members_as_percent_of_their_mean_size": 150.0}}}, {"quantity": "the polar phase's e33, in C/m²", "methods_and_checks": ["DFT, for one domain at 0 K, from structures that the learned potential PET-MAD proposed. Each functional has its own relaxations. Signs are for an axis along the polarisation, as counted from the fluorite structure. This quantity wasn't checked against measurements in HfO2 or ZrO2."], "members": [{"member": "n = 0 (Zr32O64)", "r²SCAN+rVV10": -1.66, "r²SCAN": -1.48, "PBEsol": -1.56, "LDA": -1.78, "HSE06": -1.41}, {"member": "n = 1 (Zr31MgO63)", "r²SCAN+rVV10": -1.47, "r²SCAN": -1.31, "PBEsol": -1.38, "LDA": -1.6, "HSE06": -1.24}, {"member": "n = 2 (Zr30Mg2O62)", "note": "Its own record lists a doubt. The polar phase's ions don't respond linearly to fields of ±1 MV/cm in r²SCAN+rVV10, so its linear values may hold only for much smaller ones.", "r²SCAN": -0.66, "PBEsol": -0.79, "HSE06": -0.65}, {"member": "n = 3 (Zr29Mg3O61)", "note": "Its own record lists a doubt. Of two searches for the stress-free polar phase, before any neutral vacancy was added, the less distorted cell was kept, which lay 22% of the way to another phase or variant. The other, at 36%, was 7 meV per formula unit lower in r²SCAN+rVV10.", "r²SCAN": -0.45, "PBEsol": -0.5, "LDA": -0.07, "HSE06": -0.47}]}, {"quantity": "the polar phase's d33 with its plane clamped, in pm/V", "methods_and_checks": ["DFT, for one domain at 0 K, from structures that the learned potential PET-MAD proposed. Each functional has its own relaxations. Signs are for an axis along the polarisation, as counted from the fluorite structure. This quantity wasn't checked against measurements in HfO2 or ZrO2."], "members": [{"member": "n = 0 (Zr32O64)", "r²SCAN+rVV10": -4.43, "r²SCAN": -3.9, "PBEsol": -4.29, "LDA": -4.76, "HSE06": -3.56}, {"member": "n = 1 (Zr31MgO63)", "r²SCAN+rVV10": -3.95, "r²SCAN": -3.51, "PBEsol": -3.83, "LDA": -4.3, "HSE06": -3.21}, {"member": "n = 2 (Zr30Mg2O62)", "note": "Its own record lists a doubt. The polar phase's ions don't respond linearly to fields of ±1 MV/cm in r²SCAN+rVV10, so its linear values may hold only for much smaller ones.", "r²SCAN": -1.63, "PBEsol": -2.05, "HSE06": -1.6}, {"member": "n = 3 (Zr29Mg3O61)", "note": "Its own record lists a doubt. Of two searches for the stress-free polar phase, before any neutral vacancy was added, the less distorted cell was kept, which lay 22% of the way to another phase or variant. The other, at 36%, was 7 meV per formula unit lower in r²SCAN+rVV10.", "r²SCAN": -1.09, "PBEsol": -1.22, "LDA": 0.52, "HSE06": -1.11}]}, {"quantity": "the tetragonal phase's mean static permittivity", "methods_and_checks": ["DFT, for one domain at 0 K, from structures that the learned potential PET-MAD proposed. Each functional has its own relaxations. Against measurements, the static permittivity of stress-free cells in r²SCAN+rVV10 had errors of −31 to +145% (8 values) in HfO2 and its alloys and −11 to +27% (6 values) in ZrO2 and its alloys."], "members": [{"member": "n = 0 (Zr32O64)", "r²SCAN+rVV10": 48.7, "r²SCAN": 56.8, "PBEsol": 51.5, "LDA": 40.2, "HSE06": 52.3}, {"member": "n = 1 (Zr31MgO63)", "r²SCAN+rVV10": 47.2, "r²SCAN": 56.6, "PBEsol": 50.7, "LDA": 39.0, "HSE06": 52.9}, {"member": "n = 2 (Zr30Mg2O62)", "r²SCAN+rVV10": 40.2, "r²SCAN": 43.2, "PBEsol": 43.9, "LDA": 36.2, "HSE06": 42.6}, {"member": "n = 3 (Zr29Mg3O61)", "note": "In HSE06 the tetragonal cell has distorted with the cell's own period, and only 72% of the Hf and Zr that could have eight bonds keep them. That can halve its permittivity. The other methods are in a less distorted form. The tetragonal phase's atoms moved further after its cell was relaxed, which leaves a stress of 0.4 GPa in r²SCAN.", "r²SCAN+rVV10": 37.1, "r²SCAN": 36.1, "PBEsol": 39.7, "LDA": 33.1, "HSE06": 34.3}], "agreement": {"margin": 0.4, "all methods": {"on_each_member's_sign": {"agree": 4, "disagree": 0}, "on_each_pair's_order": {"agree": 5, "disagree": 1}}, "r²SCAN against r²SCAN+rVV10": {"on_each_member's_sign": {"agree": 4, "disagree": 0}, "on_each_pair's_order": {"agree": 5, "disagree": 0, "too_close_to_tell": 1}, "mean_difference": 4.87, "mean_absolute_difference_as_percent_of_the_mean_size": 12.4, "mean_absolute_difference_in_changes_between_members_as_percent_of_their_mean_size": 86.8}, "PBEsol against r²SCAN+rVV10": {"on_each_member's_sign": {"agree": 4, "disagree": 0}, "on_each_pair's_order": {"agree": 6, "disagree": 0}, "mean_difference": 3.15, "mean_absolute_difference_as_percent_of_the_mean_size": 7.3, "mean_absolute_difference_in_changes_between_members_as_percent_of_their_mean_size": 9.6}, "LDA against r²SCAN+rVV10": {"on_each_member's_sign": {"agree": 4, "disagree": 0}, "on_each_pair's_order": {"agree": 6, "disagree": 0}, "mean_difference": -6.18, "mean_absolute_difference_as_percent_of_the_mean_size": 14.3, "mean_absolute_difference_in_changes_between_members_as_percent_of_their_mean_size": 42.3}, "HSE06 against r²SCAN+rVV10": {"on_each_member's_sign": {"agree": 4, "disagree": 0}, "on_each_pair's_order": {"agree": 5, "disagree": 1}, "mean_difference": 2.22, "mean_absolute_difference_as_percent_of_the_mean_size": 8.4, "mean_absolute_difference_in_changes_between_members_as_percent_of_their_mean_size": 63.9}}}, {"quantity": "the monoclinic phase's mean static permittivity", "methods_and_checks": ["DFT, for one domain at 0 K, from structures that the learned potential PET-MAD proposed. Each functional has its own relaxations. Against measurements, the static permittivity of stress-free cells in r²SCAN+rVV10 had errors of −31 to +145% (8 values) in HfO2 and its alloys and −11 to +27% (6 values) in ZrO2 and its alloys."], "members": [{"member": "n = 0 (Zr32O64)", "r²SCAN+rVV10": 19.8, "r²SCAN": 20.1, "PBEsol": 20.6, "LDA": 19.5, "HSE06": 19.2}, {"member": "n = 1 (Zr31MgO63)", "r²SCAN+rVV10": 19.2, "r²SCAN": 19.6, "PBEsol": 20.1, "LDA": 19.0, "HSE06": 18.9}, {"member": "n = 2 (Zr30Mg2O62)", "r²SCAN+rVV10": 18.7, "r²SCAN": 19.2, "PBEsol": 19.6, "LDA": 18.5, "HSE06": 18.5}, {"member": "n = 3 (Zr29Mg3O61)", "r²SCAN+rVV10": 18.5, "r²SCAN": 18.8, "PBEsol": 19.3, "LDA": 18.2, "HSE06": 18.1}], "agreement": {"margin": 0.2, "all methods": {"on_each_member's_sign": {"agree": 4, "disagree": 0}, "on_each_pair's_order": {"agree": 5, "disagree": 0, "too_close_to_tell": 1}}, "r²SCAN against r²SCAN+rVV10": {"on_each_member's_sign": {"agree": 4, "disagree": 0}, "on_each_pair's_order": {"agree": 5, "disagree": 0, "too_close_to_tell": 1}, "mean_difference": 0.375, "mean_absolute_difference_as_percent_of_the_mean_size": 2.0, "mean_absolute_difference_in_changes_between_members_as_percent_of_their_mean_size": 15.9}, "PBEsol against r²SCAN+rVV10": {"on_each_member's_sign": {"agree": 4, "disagree": 0}, "on_each_pair's_order": {"agree": 5, "disagree": 0, "too_close_to_tell": 1}, "mean_difference": 0.85, "mean_absolute_difference_as_percent_of_the_mean_size": 4.5, "mean_absolute_difference_in_changes_between_members_as_percent_of_their_mean_size": 9.1}, "LDA against r²SCAN+rVV10": {"on_each_member's_sign": {"agree": 4, "disagree": 0}, "on_each_pair's_order": {"agree": 5, "disagree": 0, "too_close_to_tell": 1}, "mean_difference": -0.25, "mean_absolute_difference_as_percent_of_the_mean_size": 1.3, "mean_absolute_difference_in_changes_between_members_as_percent_of_their_mean_size": 9.1}, "HSE06 against r²SCAN+rVV10": {"on_each_member's_sign": {"agree": 4, "disagree": 0}, "on_each_pair's_order": {"agree": 5, "disagree": 0, "too_close_to_tell": 1}, "mean_difference": -0.375, "mean_absolute_difference_as_percent_of_the_mean_size": 2.0, "mean_absolute_difference_in_changes_between_members_as_percent_of_their_mean_size": 29.5}}}]}